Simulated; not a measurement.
{"formula": "MgRh2SnO6", "space_group": "R3", "property": "Pockels effect", "method": {"name": "r²SCAN perturbation theory for χ⁽²⁾, the Raman tensors, the Born charges and the vibrations at Γ, in a clamped cell at 0 K and at low optical frequency", "program": "The DFT code, with our own scripts for combining those by Veithen, Gonze and Ghosez's formula", "known_error": "In our tests on ten bulk crystals with gaps over 1.5 eV in r²SCAN, a main entry was typically 16% from the measured one and 0.6 to 1.3 times it, but three or four times off against films of AlN and GaN, and other entries were rougher."}, "notes": ["r is in Voigt's notation, with x along a and z along c. Symmetry gives the entries that aren't listed, and all change sign in the inverted crystal.", "Each largest value is over all polarisations of the light and directions of the field. The field's sense, which isn't given, is the one that makes r positive, and its parts' signs follow that.", "A field E changes the refractive index n by −n³rE/2.", "Where a cation has a lone pair, as Pb, Bi and Sn can, r²SCAN can greatly overstate the polar distortion, as it did in PbTiO₃ and Sn₂P₂S₆.", "The values leave out spin–orbit coupling.", "The remaining notes are on the crystal's structure and ground state.", "In our tests on compounds of Rh, Ir, Pd, Pt or Au with oxygen or a halogen, the gap in r²SCAN was typically 30 to 50% narrower than HSE06's, which may itself be too wide."], "structure": {"cell": {"a": 5.208, "c": 13.91}, "sites": [["Mg", "3a", 0, 0, 0], ["Rh", "3a", 0, 0, 0.2031], ["Rh", "3a", 0, 0, 0.7028], ["Sn", "3a", 0, 0, 0.5009], ["O", "9b", 0.0363, 0.6701, 0.2721], ["O", "9b", 0.0356, 0.3656, 0.7731]], "relaxed_in": "r²SCAN", "starting_structure": "a calculated one from the Alexandria database"}, "values": {"largest_r_pm_per_V": 2.81, "largest_n3r_pm_per_V": 64.5, "largest_n3r_over_the_permittivity_along_the_field_pm_per_V": 5.04, "of_the_largest_r": {"light_polarised": "along c", "field": "along c", "electrons_part_pm_per_V": 1.75, "ions_part_pm_per_V": 1.06, "clamped_permittivity_along_the_field": 12.8, "vibrations_that_give_most": [{"frequency_cm-1": 529, "part_pm_per_V": 1.28, "kinetic_energy": "85% on O and 13% on Rh"}, {"frequency_cm-1": 177, "part_pm_per_V": -0.27, "kinetic_energy": "50% on Sn and 41% on Rh"}, {"frequency_cm-1": 254, "part_pm_per_V": -0.24, "kinetic_energy": "49% on Rh and 35% on Mg"}]}, "r_pm_per_V": {"r33": -2.81, "r22": 0.8, "r13": -0.59, "r11": -0.48, "r51": -0.17, "r41": -0.06}, "electrons_parts_pm_per_V": {"r33": -1.75, "r22": 0.96, "r13": 0.27, "r11": -0.26, "r51": 0.26, "r41": 0.0}, "ions_parts_pm_per_V": {"r33": -1.06, "r22": -0.15, "r13": -0.86, "r11": -0.22, "r51": -0.42, "r41": -0.06}, "refractive_indices_for_light_polarised": {"across c": 2.754, "along c": 2.843}}, "ground_state": {"method": "r²SCAN", "program": "dft", "energy_above_hull_meV_per_atom": 19, "magnetic_order": "none"}, "notes_on_the_results": {"notes": ["The electrons' response keeps r²SCAN's own gap, which is about 1.6 eV on its k-mesh, though a mesh can miss the band edges. The cell is clamped, as above its acoustic resonances, so the part that a piezoelectric strain adds is left out.", "The product n³r is largest for about the same light and field as r.", "The ratio of n³r to the clamped permittivity along the field is largest for about the same light and field as r."]}, "run_times": {"this_property": ["r²SCAN DFPT Raman tensors and χ⁽²⁾ with their ground state (10 atoms, 5×5×5 k-mesh, further k-points of its own for the field's response): 60 s on 16 vCPUs (Intel Xeon).", "r²SCAN DFPT Γ-point phonons, permittivity and Born charges with their ground state (10 atoms, 5×5×5 k-mesh, further k-points of its own for the field's response): 23 s on 16 vCPUs (AMD EPYC).", "Together these used 22 vCPU-minutes."]}}